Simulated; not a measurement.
{"formula": "YPdCuGa2", "space_group": "I-4m2", "property": "orbital make-up of the electronic states", "method": {"name": "r²SCAN, with Löwdin's projections of the states", "program": "our DFT code", "known_error": "In our tests on 61 crystals, our DFT code and VASP agreed within 0.05 eV on a centre and 1 point on a share nine times in ten, but another choice of orbitals often changes a share by 10 to 60% of itself, and typically moves a centre by 0.1 eV, or by 0.3 for an early metal's d and 0.7 for a metal's p."}, "notes": ["Our DFT code projects the states on free atoms' orbitals, made orthogonal by Löwdin's method, and our own script averages over energy, so counts and shares are approximate.", "A shell's centre is the mean energy of the middle 80% of its filled states, over all its element's atoms, and its marks are the means around their 10% and 90% points. Its count includes its share of the bonds, so a formally empty shell has one too.", "Energies are from the Fermi level, and states are counted down to −12 eV, or −17 for Y 4d, Ga 4s and Ga 4p. A shell may have gaps between its marks, so its centre is a mean and needn't be a level. Weight in a distant band can pull a mark far out, and the centre too.", "Densities of states are of both spins, and are converged to about 5%, except beside narrow peaks and in dips. Those at the Fermi level are averaged over about 0.1 eV, so beside a steep edge they take in its tail.", "The rest of the states lies in shells that aren't named, such as most elements' outer s, or in no orbital, as between the atoms. Most metals' empty p shells aren't projected on, so their neighbours' counts and shares take in part of that weight.", "The d shell of Y is wide enough to take in part of the neighbours' states, so its weight in the filled states and at the Fermi level can be too high."], "structure": {"cell": {"a": 4.155, "c": 10.234}, "sites": [["Y", "2a", 0, 0, 0], ["Pd", "2c", 0, 0.5, 0.25], ["Cu", "2d", 0, 0.5, 0.75], ["Ga", "4e", 0, 0, 0.3789]], "relaxed_in": "r²SCAN", "starting_structure": "a calculated one from the Alexandria database"}, "values": {"filled_shells": {"Y 4d": {"electrons_per_atom": 1.9, "centre_eV": -2.28, "lower_mark_eV": -6.9, "upper_mark_eV": -0.2}, "Pd 4d": {"electrons_per_atom": 9.3, "centre_eV": -3.5, "lower_mark_eV": -4.9, "upper_mark_eV": -1.9}, "Cu 3d": {"electrons_per_atom": 9.7, "centre_eV": -3.17, "lower_mark_eV": -4.1, "upper_mark_eV": -2.4}, "Ga 4s": {"electrons_per_atom": 1.1, "centre_eV": -6.95, "lower_mark_eV": -8.8, "upper_mark_eV": -2.1}, "Ga 4p": {"electrons_per_atom": 2.5, "centre_eV": -2.8, "lower_mark_eV": -6.2, "upper_mark_eV": -0.4}}, "states_at_the_fermi_level_per_eV_per_atom": 0.56, "mean_states_per_eV_per_atom_in_ranges_from_the_fermi_level": {"−1.5 to 0 eV": 0.56, "−0.3 to 0 eV": 0.56, "0 to 0.3 eV": 0.56, "0 to 1.5 eV": 0.39}, "shares_at_the_fermi_level_percent": {"Ga 4p": 37, "Y 4d": 35, "Pd 4d": 11, "Cu 3d": 6, "Ga 4s": 4, "the rest": 7}, "states_at_the_fermi_level_per_eV_per_atom_of_its_element": {"Y 4d": 0.99, "Pd 4d": 0.32, "Cu 3d": 0.17, "Ga 4s": 0.051, "Ga 4p": 0.52}}, "ground_state": {"method": "r²SCAN", "program": "our DFT code", "energy_above_hull_meV_per_atom": 52, "magnetic_order": "none"}, "notes_on_the_results": {"notes": ["Within 1.5 eV of the Fermi level the density of states, per eV and atom and averaged over about 0.1 eV, is highest (0.61) at −0.95 eV. It stays above half of that from −1.53 to +1.48 eV, which reaches beyond those 1.5 eV. Within 1.5 eV of the Fermi level it is lowest (0.30) at the upper end of that range."]}, "run_times": {"this_property": ["Our DFT code, r²SCAN single point with density of states (5 atoms, 9×9×9 k-mesh, 17×17×17 k-mesh for the density of states): 64 s on 4 vCPUs (Intel Xeon)."]}}